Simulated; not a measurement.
{"formula": "C10H10Cl2N2", "space_group": "P-1", "property": "Bader charges", "method": {"name": "r²SCAN+rVV10, with Bader's analysis of the density", "program": "our DFT code", "known_error": "In our tests on over 100 crystals, our DFT code's and VASP's mean charges of an element differed by 0.01 e in the median, and by about 0.3 e at most, in perchlorates, where our DFT code's match a calculation with all the electrons."}, "notes": ["Sites are numbered by element in the order of the structure's list, and are given only where an element's atoms differ by 0.05 e or more.", "A Bader charge is not an oxidation state: in a salt it's usually smaller, and in an alloy it also counts how the atoms share the space.", "Our own script averages the atoms' charges, and gives any maximum of the density on a bond between two like atoms of a non-metal or metalloid to those atoms.", "The remaining notes are on the crystal's structure and ground state.", "In a crystal of molecules, the gap in r²SCAN+rVV10 was typically 35 to 45% narrower than by G₀W₀ in our tests."], "structure": {"cell": {"a": 6.06, "b": 9.324, "c": 9.714, "alpha": 107.94, "beta": 91.24, "gamma": 102.45}, "sites": [["C", "2i", -0.0036, 0.5005, 0.2084], ["C", "2i", 0.0115, 0.246, 0.7857], ["C", "2i", 0.1156, 0.3799, 0.7565], ["C", "2i", 0.116, 0.287, 0.1691], ["C", "2i", 0.1935, 0.7649, 0.1482], ["C", "2i", 0.2059, 0.5119, 0.1468], ["C", "2i", 0.2513, 0.6814, 0.5654], ["C", "2i", 0.2628, 0.7189, 0.7297], ["C", "2i", 0.3048, 0.645, 0.1136], ["C", "2i", 0.4641, 0.7702, 0.521], ["H", "2i", 0.1124, 0.1695, 0.1659], ["H", "2i", 0.1013, 0.7123, 0.5285], ["H", "2i", 0.2288, 0.5563, 0.5129], ["H", "2i", 0.2765, 0.3885, 0.7097], ["H", "2i", 0.288, 0.8436, 0.7821], ["H", "2i", 0.4052, 0.6841, 0.7709], ["H", "2i", 0.3837, 0.261, 0.446], ["H", "2i", 0.4597, 0.6546, 0.0595], ["H", "2i", 0.454, 0.7468, 0.4037], ["H", "2i", 0.4875, 0.8953, 0.5722], ["N", "2i", 0.0574, 0.6458, 0.7796], ["N", "2i", 0.2774, 0.3763, 0.1244], ["Cl", "2i", 0.1408, 0.0915, 0.7404], ["Cl", "2i", 0.3105, 0.9302, 0.1044]], "relaxed_in": "r²SCAN+rVV10", "starting_structure": "a measured one from the Crystallography Open Database"}, "values": {"mean_charges_e": {"C": 0.25, "H": 0.05, "N": -1.3, "Cl": -0.24}, "charges_of_unlike_sites_e": {"C1": 0.4, "C2": 0.1, "C3": 0.05, "C4": 1.08, "C5": 0.08, "C6": 0.46, "C7": 0.04, "C8": 0.34, "C9": 0.02, "C10": -0.02, "H1": 0.13, "H2": 0.01, "H3": 0.0, "H4": 0.09, "H5": 0.05, "H6": 0.08, "H7": 0.0, "H8": 0.14, "H9": 0.02, "H10": 0.02, "N1": -1.34, "N2": -1.25}, "mean_basin_volumes_Å3": {"C": 9.2, "H": 6.8, "N": 13.9, "Cl": 29.7}}, "ground_state": {"method": "r²SCAN+rVV10", "program": "our DFT code", "energy_above_hull_meV_per_atom": 287, "magnetic_order": "none"}, "notes_on_the_results": {"notes": ["The basins leave out 3% of the cell, where the density is under 0.001 electrons per bohr³.", "The remaining notes are on the crystal's structure and ground state.", "Its volume ends 7% smaller than in the measured structure from which it began. The calculation leaves out thermal and zero-point expansion.", "Another structure of this formula, a measured one (COD 7114911) in space group C2/c, made of separate Cl and C₁₀H₁₀N₂ groups, lies 65 meV per atom below the crystal."]}, "run_times": {"this_property": ["Our DFT code, r²SCAN+rVV10 single point with Bader charges (48 atoms, 96 k-points): 34 s on 16 vCPUs (AMD EPYC)."]}}